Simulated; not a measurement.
{"material": "amorphous SiO₂/largely crystalline HfO₂ with an oxide layer of 50% Be and 50% Ce", "family": "dipole layers between amorphous silica and largely crystalline hafnia", "design": {"dopant": "Be", "codopant": "Ce", "share": 50}, "added_cations_1e14_per_cm2": {"Be": 3.63, "Ce": 3.63}, "method": "Learned potentials made this structure. NEP89 quenched the two films, and PET-MAD relaxed them, and then, with every mass set to 25 u, melted the middle of the stack at 5000 K, held it at 3200 K for 4.5 ps, cooled it to 1400 K in 9 ps and then to 100 K, and relaxed it. r²SCAN at 500 eV (PAW, Γ point, dipole correction) then relaxed it for up to 12 steps, towards 0.12 eV/Å. Atoms tagged 0 stayed where the potentials put them, and those tagged 2 moved as one body. The undoped stacks' and crystalline oxides' values were calculated beforehand in the DFT code, with the same PAW files. A threshold shift is the vacuum step of a blank, which is the same stack with a layer of HfO₂, less this stack's.", "check_against_measurements": "This method missed its check: for six elements, differences between mean shifts were 0.32 V off, where 0.25 was allowed and predicting no change gives 0.44. That supports a large change's direction, and not its size. The other quantities are unchecked. No measured shift was compared for Be. No measured shift was compared for Ce.", "limits": "There is no silicon channel, gate metal or fixed charge, and the layer was put at the interface by hand. The potentials have no explicit long-range electrostatics. PET-MAD's energies favour large dipoles more than r²SCAN's do, so it probably exaggerates differences between layers. The slab's free faces can set its gap. The melt's height is fixed by an assumed volume for each oxide, which the added thickness mostly repeats.", "note": "This is one small glass. Its step scatters from glass to glass by 0.6 to 1.2 V, depending on the layer, so only the mean of many is a prediction. A state's shares are as the DFT code divides it among the atoms, and another division would give other shares.", "zero_of_the_shifts": "The blank only adds HfO₂ to HfO₂, which should shift nothing, yet its vacuum step lies 0.26 ± 0.05 V from that of the stack with no layer, for an unknown cause. So the zero of these shifts is unsure by about that much, and those from the blank were mostly more negative than the measured ones.", "threshold_shift_of_all_cells_V": {"mean": -0.338, "standard_error": 0.061, "cells": 125, "mean_from_the_stack_with_no_layer": -0.088}, "r2SCAN": {"vacuum_step_hafnia_less_silica_eV": -1.582, "slab_gap_eV": 1.132, "highest_filled_state_shares": {"O": 0.9, "Si": 0.04, "Hf": 0.0, "Be": 0.02, "Ce": 0.04}, "lowest_empty_state_shares": {"O": 0.04, "Si": 0.0, "Hf": 0.0, "Be": 0.0, "Ce": 0.96}, "threshold_shift_V": 0.616, "largest_force_left_eV_per_angstrom": 0.096, "dopants": {"Be": {"effective_coordination_number": 3.4, "oxygen_bond_angstrom": 1.588, "share_of_its_oxygens_on_Si": 0.23, "share_of_its_oxygens_on_Hf": 0.54}, "Ce": {"effective_coordination_number": 4.59, "oxygen_bond_angstrom": 2.212, "share_of_its_oxygens_on_Si": 0.41, "share_of_its_oxygens_on_Hf": 0.41}}, "Si_O_Si_bridges": 42, "oxygens_on_one_Si": 12, "O_O_bonds": 0}, "HSE06_on_that_structure": {"vacuum_step_hafnia_less_silica_eV": -1.638, "slab_gap_eV": 2.735}, "structure_from_the_learned_potentials": {"cell_angstrom": [10.5, 10.5, 29.0], "elements": "O Si Si Si O O O Si O O O O O O O Si O O Si Si O O Si O O Si O O Si O Si O Si O Si O O O Si O O O O O Si Si O O O Si O O O O Si O O Si O O O O O Si O Si O Si Si Si O O O O Hf O O O Hf Hf O Hf O Hf Hf O O Hf O O O O Hf O O O O Hf Hf O O O Hf O O Hf O O O O Hf O Hf Hf O O Hf Hf Hf O O O O O O O O O Hf O O Hf Hf Hf Hf O O O O Hf O O O O O O Be Ce Be O O O Be Ce Ce O O O Be O Ce O O O", "tags": "00010101100101010011101101110001011110000001000010010101011110101100010112121211111222221212111212222222112122211212121121221211112122121122211111111111111111111111", "positions_angstrom": [[7.743, 0.365, 5.778], [9.655, 6.299, 8.397], [7.18, 1.645, 6.654], [6.998, 9.274, 13.626], [1.966, 5.513, 5.98], [2.861, 4.048, 9.941], [10.245, 7.582, 7.612], [2.477, 9.486, 10.56], [3.916, 10.042, 10.98], [6.762, 8.245, 5.584], [7.498, 1.3, 8.232], [9.666, 10.273, 10.293], [8.402, 5.485, 7.747], [3.764, 1.366, 13.041], [0.429, 5.288, 8.319], [8.392, 10.182, 11.313], [3.124, 0.401, 7.005], [3.268, 7.054, 7.743], [0.402, 8.862, 16.1], [6.148, 2.958, 11.726], [8.228, 9.12, 12.493], [9.973, 4.476, 6.027], [3.85, 5.019, 10.79], [5.691, 9.871, 12.831], [5.882, 6.712, 7.571], [1.778, 6.755, 12.146], [7.661, 3.696, 16.001], [7.143, 9.994, 10.315], [1.796, 0.036, 7.875], [5.55, 1.588, 6.454], [4.544, 6.226, 8.329], [2.175, 8.064, 11.252], [3.195, 3.532, 8.421], [9.21, 6.655, 9.877], [8.899, 2.61, 11.644], [8.39, 1.109, 12.121], [9.921, 7.608, 15.872], [1.057, 1.199, 8.769], [6.973, 10.341, 8.78], [4.412, 6.795, 5.445], [4.245, 4.676, 7.947], [9.366, 8.758, 5.593], [4.045, 2.17, 8.53], [4.986, 4.113, 11.517], [7.913, 9.271, 6.173], [8.308, 4.665, 6.349], [7.144, 5.593, 5.546], [2.264, 9.379, 8.92], [5.564, 1.541, 11.215], [2.872, 6.86, 6.165], [5.365, 10.351, 8.422], [4.533, 6.233, 9.951], [7.734, 9.245, 7.822], [2.973, 9.464, 13.974], [6.051, 6.814, 5.96], [10.197, 2.324, 10.695], [7.751, 3.126, 6.323], [2.856, 8.059, 14.684], [4.147, 7.284, 15.234], [7.347, 10.447, 14.693], [1.862, 7.116, 13.747], [1.903, 3.441, 7.409], [3.022, 5.627, 12.048], [0.908, 4.65, 6.886], [8.548, 1.18, 16.84], [4.726, 0.424, 12.083], [0.64, 10.018, 6.904], [0.274, 8.526, 6.412], [4.538, 0.976, 7.572], [0.334, 0.914, 10.201], [1.712, 7.989, 5.775], [7.565, 3.274, 10.963], [8.856, 0.665, 19.525], [2.236, 5.781, 21.734], [7.301, 0.428, 18.218], [10.209, 2.286, 21.528], [6.868, 7.834, 14.296], [2.237, 9.282, 21.737], [2.141, 0.927, 17.796], [4.436, 5.834, 19.553], [0.605, 9.649, 17.541], [10.109, 5.648, 19.333], [6.129, 7.54, 19.87], [3.702, 9.28, 23.134], [6.367, 0.537, 22.032], [7.482, 2.288, 21.735], [4.954, 5.786, 21.55], [6.367, 7.535, 22.033], [6.09, 4.073, 19.782], [4.997, 0.534, 23.507], [1.566, 3.032, 13.595], [7.813, 4.037, 23.551], [4.743, 9.205, 19.48], [5.588, 5.825, 17.859], [0.925, 3.992, 19.814], [7.479, 9.287, 21.738], [5.988, 9.296, 17.837], [3.702, 2.28, 23.134], [8.959, 2.285, 23.115], [10.251, 7.536, 23.482], [7.811, 0.538, 23.55], [10.208, 5.785, 21.527], [3.701, 5.78, 23.132], [4.954, 9.286, 21.551], [0.36, 7.532, 19.77], [4.759, 2.377, 19.428], [2.554, 7.53, 23.551], [1.872, 8.035, 16.038], [2.554, 4.03, 23.55], [4.998, 7.532, 23.508], [1.122, 0.531, 22.015], [8.862, 3.695, 18.919], [4.082, 5.65, 16.372], [1.122, 4.03, 22.013], [8.493, 8.962, 18.33], [2.554, 0.53, 23.555], [7.229, 4.304, 17.896], [8.959, 5.784, 23.115], [10.105, 2.27, 19.445], [3.594, 4.048, 20.096], [10.253, 4.032, 23.483], [2.47, 4.992, 15.358], [10.25, 0.535, 23.483], [4.998, 4.034, 23.509], [3.558, 7.662, 19.438], [4.955, 2.287, 21.552], [3.703, 0.341, 18.95], [4.927, 4.237, 15.329], [10.157, 9.404, 19.372], [0.293, 5.455, 17.55], [2.237, 2.279, 21.737], [7.144, 7.5, 18.011], [1.122, 7.532, 22.013], [8.958, 9.285, 23.115], [0.744, 5.987, 15.775], [7.481, 5.786, 21.736], [3.02, 2.653, 18.251], [8.212, 6.08, 18.953], [7.812, 7.535, 23.549], [6.367, 4.036, 22.033], [10.207, 9.285, 21.528], [2.514, 1.042, 15.877], [0.958, 0.531, 19.812], [7.546, 6.216, 16.501], [10.12, 4.891, 14.704], [6.239, 2.277, 17.969], [9.948, 1.742, 16.489], [3.588, 3.59, 13.858], [9.457, 6.33, 11.334], [6.291, 2.951, 13.331], [0.405, 6.126, 11.796], [0.423, 2.025, 17.64], [10.465, 3.429, 14.077], [7.827, 2.012, 14.745], [1.654, 0.736, 13.976], [6.083, 0.542, 19.936], [10.135, 2.129, 15.028], [0.257, 9.919, 14.918], [2.5, 4.019, 18.941], [8.393, 6.116, 12.507], [7.982, 5.944, 14.404], [1.472, 0.203, 11.174], [3.026, 5.329, 18.074], [9.248, 3.314, 13.017]]}, "structure_after_r2SCAN": {"cell_angstrom": [10.5, 10.5, 29.0], "elements": "O Si Si Si O O O Si O O O O O O O Si O O Si Si O O Si O O Si O O Si O Si O Si O Si O O O Si O O O O O Si Si O O O Si O O O O Si O O Si O O O O O Si O Si O Si Si Si O O O O Hf O O O Hf Hf O Hf O Hf Hf O O Hf O O O O Hf O O O O Hf Hf O O O Hf O O Hf O O O O Hf O Hf Hf O O Hf Hf Hf O O O O O O O O O Hf O O Hf Hf Hf Hf O O O O Hf O O O O O O Be Ce Be O O O Be Ce Ce O O O Be O Ce O O O", "tags": "00010101100101010011101101110001011110000001000010010101011110101100010112121211111222221212111212222222112122211212121121221211112122121122211111111111111111111111", "positions_angstrom": [[7.743, 0.365, 5.778], [9.655, 6.299, 8.397], [7.18, 1.645, 6.654], [7.103, 9.339, 13.668], [1.966, 5.513, 5.98], [2.889, 4.041, 9.956], [10.245, 7.582, 7.612], [2.548, 9.532, 10.549], [3.987, 10.105, 10.972], [6.762, 8.245, 5.584], [7.498, 1.3, 8.232], [9.712, 10.306, 10.311], [8.402, 5.485, 7.747], [3.895, 1.525, 12.967], [0.429, 5.288, 8.319], [8.431, 10.252, 11.314], [3.124, 0.401, 7.005], [3.268, 7.054, 7.743], [0.764, 9.141, 16.101], [6.222, 3.004, 11.73], [8.314, 9.212, 12.517], [9.973, 4.476, 6.027], [3.875, 5.02, 10.8], [5.779, 9.938, 12.872], [5.882, 6.712, 7.571], [1.834, 6.816, 12.11], [7.892, 3.835, 15.835], [7.187, 10.027, 10.319], [1.796, 0.036, 7.875], [5.55, 1.588, 6.454], [4.544, 6.226, 8.329], [2.262, 8.096, 11.205], [3.195, 3.532, 8.421], [9.233, 6.677, 9.87], [8.972, 2.703, 11.602], [8.464, 1.202, 12.102], [10.262, 7.899, 16.029], [1.057, 1.199, 8.769], [6.973, 10.341, 8.78], [4.412, 6.795, 5.445], [4.245, 4.676, 7.947], [9.366, 8.758, 5.593], [4.045, 2.17, 8.53], [5.021, 4.134, 11.549], [7.913, 9.271, 6.173], [8.308, 4.665, 6.349], [7.144, 5.593, 5.546], [2.264, 9.379, 8.92], [5.692, 1.57, 11.207], [2.872, 6.86, 6.165], [5.365, 10.351, 8.422], [4.556, 6.225, 9.948], [7.734, 9.245, 7.822], [3.039, 9.655, 13.693], [6.051, 6.814, 5.96], [10.267, 2.367, 10.673], [7.751, 3.126, 6.323], [3.026, 8.286, 14.474], [4.369, 7.555, 14.926], [7.47, 10.54, 14.706], [1.946, 7.274, 13.695], [1.903, 3.441, 7.409], [3.056, 5.673, 12.041], [0.908, 4.65, 6.886], [8.926, 1.382, 16.71], [4.817, 0.478, 12.078], [0.64, 10.018, 6.904], [0.274, 8.526, 6.412], [4.538, 0.976, 7.572], [0.374, 0.94, 10.204], [1.712, 7.989, 5.775], [7.624, 3.351, 10.945], [9.296, 0.991, 19.426], [2.693, 6.095, 21.606], [7.734, 0.674, 18.146], [10.666, 2.6, 21.4], [7.043, 7.902, 14.358], [2.694, 9.596, 21.609], [2.572, 1.251, 17.602], [4.88, 6.131, 19.416], [1.088, 9.974, 17.482], [10.57, 5.983, 19.206], [6.583, 7.841, 19.731], [4.159, 9.594, 23.006], [6.824, 0.851, 21.904], [7.939, 2.603, 21.607], [5.411, 6.101, 21.422], [6.824, 7.849, 21.905], [6.513, 4.405, 19.594], [5.454, 0.848, 23.379], [1.794, 3.303, 13.504], [8.27, 4.351, 23.423], [5.18, 9.492, 19.348], [5.967, 6.222, 17.658], [1.373, 4.297, 19.693], [7.936, 9.601, 21.61], [6.44, 9.56, 17.718], [4.159, 2.594, 23.006], [9.416, 2.6, 22.987], [10.708, 7.85, 23.354], [8.268, 0.852, 23.422], [10.665, 6.099, 21.399], [4.158, 6.095, 23.004], [5.411, 9.6, 21.423], [0.824, 7.849, 19.638], [5.178, 2.67, 19.292], [3.011, 7.844, 23.423], [2.213, 8.326, 15.917], [3.011, 4.345, 23.422], [5.455, 7.846, 23.38], [1.579, 0.845, 21.887], [9.288, 3.973, 18.736], [4.384, 6.051, 16.236], [1.579, 4.344, 21.885], [8.931, 9.264, 18.28], [3.011, 0.844, 23.427], [7.656, 4.583, 17.757], [9.416, 6.098, 22.987], [10.558, 2.591, 19.315], [4.039, 4.337, 19.983], [10.71, 4.346, 23.355], [2.747, 5.24, 15.335], [10.707, 0.849, 23.355], [5.455, 4.348, 23.381], [3.993, 7.957, 19.356], [5.412, 2.601, 21.424], [4.123, 0.603, 18.738], [5.279, 4.704, 15.148], [10.604, 9.732, 19.279], [0.714, 5.668, 17.426], [2.694, 2.593, 21.609], [7.621, 7.754, 17.874], [1.579, 7.846, 21.885], [9.415, 9.599, 22.987], [0.941, 6.23, 15.619], [7.938, 6.1, 21.608], [3.434, 2.959, 18.115], [8.671, 6.406, 18.901], [8.269, 7.849, 23.421], [6.824, 4.35, 21.905], [10.664, 9.599, 21.4], [2.868, 1.431, 15.657], [1.404, 0.877, 19.696], [8.078, 6.29, 16.482], [10.299, 5.102, 14.594], [6.641, 2.527, 17.854], [10.301, 1.983, 16.362], [3.784, 3.739, 13.956], [9.49, 6.369, 11.318], [6.432, 3.018, 13.329], [0.435, 6.222, 11.811], [0.807, 2.284, 17.48], [10.65, 3.656, 13.965], [8.081, 2.074, 14.683], [1.796, 0.978, 13.834], [6.488, 0.834, 19.821], [10.435, 2.34, 14.893], [0.494, 10.189, 14.929], [2.936, 4.328, 18.837], [8.373, 6.138, 12.41], [7.986, 5.863, 14.303], [1.536, 0.25, 11.163], [3.442, 5.631, 17.982], [9.39, 3.44, 12.941]]}, "run_times": ["melt and quench of 2 cells with the learned potential PET-MAD, 64 runs (164 atoms): 2,115 to 5,025 s each on 4 vCPUs (AMD EPYC, Intel Xeon).", "r²SCAN relaxation, 128 runs (164 atoms): 393 to 2,494 s each on 16 vCPUs (AMD EPYC, Intel Xeon).", "HSE06 single point, 4 runs (164 atoms): 397 to 763 s each on 16 vCPUs (AMD EPYC)."]}